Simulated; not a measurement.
{"formula": "Rb2UO2Cl4·2H2O", "space_group": "P-1", "property": "electric field gradients and quadrupole couplings", "method": {"name": "r²SCAN", "program": "dft", "known_error": "In our tests on 74 crystals, 83 quadrupole couplings of various elements lay typically 10% from the measured ones, and within 25% four times in five, though small ones can be far off."}, "notes": ["The gradients are for atoms at rest. Vzz is the tensor's principal value of largest size. A coupling is the size of eQVzz/h, for the isotope's tabulated quadrupole moment Q (Stone, IAEA, INDC(NDS)-0833, 2021). A site's number counts its element's sites in the structure's order. The gradients are calculated with harder PAW data than usual, which can change the gradients at elements other than U by about a tenth.", "Spin–orbit coupling is left out, which can move the gradients at and beside U. In our tests it moved some heavy elements' by next to nothing, and Bi's in Bi₂Se₃ by over half.", "Our tests had no ²H. Where water or a CH₃, NH₃ or NH₄ group turns, a measured coupling is an average, and can be far smaller.", "The remaining notes are on the crystal's structure and ground state.", "Where empty 5f levels set the gap, that in r²SCAN can be far narrower than a hybrid functional's, and we haven't tested it against measurement.", "With spin–orbit coupling a gap in r²SCAN is usually too narrow, so it needn't be nearer the real one than the gap without."], "values": {"sites": {"Rb": {"Vzz_1e21_V_per_m2": 3.01, "asymmetry": 0.43, "isotope": "87Rb", "quadrupole_coupling_size_MHz": 9.73, "highest_NQR_line_MHz": 5.01}, "U": {"Vzz_1e21_V_per_m2": 72.9, "asymmetry": 0.05, "Vzz_axis": "towards a neighbouring O"}, "O1": {"Vzz_1e21_V_per_m2": 0.4, "asymmetry": 0.8, "isotope": "17O", "quadrupole_coupling_size_MHz": 0.25, "highest_NQR_line_MHz": 0.068}, "O2": {"Vzz_1e21_V_per_m2": -15.2, "asymmetry": 0.79, "isotope": "17O", "quadrupole_coupling_size_MHz": 9.4, "highest_NQR_line_MHz": 2.57}, "H1": {"Vzz_1e21_V_per_m2": 3.93, "asymmetry": 0.12, "isotope": "2H", "quadrupole_coupling_size_MHz": 0.272, "highest_NQR_line_MHz": 0.212}, "H2": {"Vzz_1e21_V_per_m2": 4.06, "asymmetry": 0.12, "isotope": "2H", "quadrupole_coupling_size_MHz": 0.281, "highest_NQR_line_MHz": 0.219}, "Cl1": {"Vzz_1e21_V_per_m2": 5.72, "asymmetry": 0.68, "isotope": "35Cl", "quadrupole_coupling_size_MHz": 11.3, "highest_NQR_line_MHz": 6.07}, "Cl2": {"Vzz_1e21_V_per_m2": 4.88, "asymmetry": 0.73, "isotope": "35Cl", "quadrupole_coupling_size_MHz": 9.65, "highest_NQR_line_MHz": 5.24}}}, "structure": {"cell": {"a": 6.834, "b": 6.916, "c": 7.444, "alpha": 91.94, "beta": 100.98, "gamma": 118.91}, "sites": [["Rb", "2i", 0.4301, 0.7588, 0.2571], ["U", "1a", 0, 0, 0], ["O", "2i", 0.2497, 0.9836, 0.9882], ["O", "2i", 0.2502, 0.7701, 0.5767], ["H", "2i", 0.1017, 0.7586, 0.5691], ["H", "2i", 0.2536, 0.6684, 0.6615], ["Cl", "2i", 0.1692, 0.3831, 0.8588], ["Cl", "2i", 0.2074, 0.2236, 0.3431]], "relaxed_in": "r²SCAN", "starting_structure": "a measured one from the Crystallography Open Database"}, "ground_state": {"method": "r²SCAN", "program": "dft", "energy_above_hull_meV_per_atom": 0, "magnetic_order": "none"}, "run_times": {"this_property": ["r²SCAN single point with electric field gradients (15 atoms, 140 k-points, 800 eV cutoff): 33 s on 16 vCPUs (AMD EPYC)."]}}